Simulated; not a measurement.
{"formula": "Rb3AlH6", "space_group": "Fm-3m", "property": "spin–orbit splittings at the band edges", "method": {"name": "r²SCAN with spin–orbit coupling", "program": "dft", "known_error": "In our tests on 11 semiconductors with no atom heavier than tellurium, r²SCAN's split-off energies were typically 5% under the measured ones (in Carrier and Wei, arXiv:cond-mat/0403409), while its gaps are usually too narrow, and its spin splittings have had only one test against measurement (Sakano et al., arXiv:1205.3005)."}, "notes": ["The bands, and so the gap, were made self-consistent with spin–orbit coupling, with no atom moved.", "The crystal has an inversion, which with time reversal keeps every level twofold, so no band's spins are split.", "Coordinates of k are in the reciprocal axes of the conventional cell.", "The remaining notes are on the crystal's structure and ground state.", "The gap in r²SCAN is typically 20 to 30% too narrow, by our tests."], "caution": "The crystal's structure or ground state is in some doubt; see the notes after the results.", "values": {"r²SCAN_gap_without_the_coupling_eV": 3.3, "r²SCAN_gap_with_the_coupling_eV": 3.3, "valence_top_at": "near k = (0.58, 0.58, 0)", "conduction_bottom_at": "Γ", "valence_spin_splitting_meV": 0, "valence_spin_splitting_coefficient_α_eV_Å": 0, "conduction_spin_splitting_meV": 0, "conduction_spin_splitting_coefficient_α_eV_Å": 0}, "structure": {"cell": {"a": 8.805}, "sites": [["Rb", "4a", 0, 0, 0], ["Rb", "8c", 0.25, 0.25, 0.25], ["Al", "4b", 0.5, 0.5, 0.5], ["H", "24e", 0.2995, 0, 0]], "relaxed_in": "r²SCAN", "starting_structure": "a calculated one from the Alexandria database"}, "ground_state": {"method": "r²SCAN", "program": "dft", "energy_above_hull_meV_per_atom": 10, "magnetic_order": "none"}, "notes_on_the_results": {"notes": ["Without the coupling, neither edge is a threefold level that lies clear of the other bands, so no split-off energy is given.", "The remaining notes are on the crystal's structure and ground state.", "Learned potentials relaxed some other structures of this formula and put them higher, and DFT didn't calculate them, so one may still be lower."]}, "run_times": {"this_property": ["r²SCAN+SOC single point with band energies (10 atoms, 4×4×4 k-mesh, with a search for the band edges over many further k-points): 5 s on 16 vCPUs (Intel Xeon)."]}}